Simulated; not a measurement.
{"formula": "TaPd2Au6", "space_group": "C2/m", "property": "Bader charges", "method": {"name": "r²SCAN, with Bader's analysis of the density", "program": "our DFT code", "known_error": "In our tests on over 100 crystals, our DFT code's and VASP's mean charges of an element differed by 0.01 e in the median, and by about 0.3 e at most, in perchlorates, where our DFT code's match a calculation with all the electrons."}, "notes": ["Sites are numbered by element in the order of the structure's list, and are given only where an element's atoms differ by 0.05 e or more.", "A Bader charge is not an oxidation state: in a salt it's usually smaller, and in an alloy it also counts how the atoms share the space.", "Our own script averages the atoms' charges, and gives any maximum of the density on a bond between two like atoms of a non-metal or metalloid to those atoms.", "Electrons between the atoms, as in an electride, count as an atom's unless the density has a maximum there.", "The values leave out spin–orbit coupling."], "structure": {"cell": {"a": 12.548, "b": 3.942, "c": 6.484, "beta": 108.92}, "sites": [["Ta", "2a", 0, 0, 0], ["Pd", "4i", 0.4501, 0, 0.6792], ["Au", "4i", 0.1089, 0, 0.6738], ["Au", "4i", 0.2176, 0, 0.3354], ["Au", "4i", 0.3387, 0, 0.9929]], "relaxed_in": "r²SCAN", "starting_structure": "a calculated one from the Alexandria database"}, "values": {"mean_charges_e": {"Ta": 1.74, "Pd": -0.15, "Au": -0.24}, "charges_of_unlike_sites_e": {"Au1": -0.21, "Au2": -0.19, "Au3": -0.31}, "mean_basin_volumes_Å3": {"Ta": 12.8, "Pd": 15.7, "Au": 17.9}}, "ground_state": {"method": "r²SCAN", "program": "our DFT code", "energy_above_hull_meV_per_atom": 53, "magnetic_order": "none"}, "run_times": {"this_property": ["Our DFT code, r²SCAN single point with Bader charges (9 atoms, 640 k-points): 16 s on 16 vCPUs (AMD EPYC)."]}}